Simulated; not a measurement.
{"formula": "FeNbSe2", "space_group": "P2_1/c", "property": "one free layer's structure and bands, and the energy to peel it off the crystal", "method": {"name": "r²SCAN+rVV10", "program": "dft", "known_error": "Layers with moments or a Hubbard U are all but untested against measurement, and in our tests of r²SCAN+rVV10 on others its exfoliation energies lay within the wide scatter of measurements for three crystals and 35% under the one measurement for a fourth, and of gapless layers only graphene has been compared, whose work function it put 0.3 eV too low."}, "notes": ["The layer's values leave out spin–orbit coupling.", "The free layer keeps the order of spins that it has within the crystal, though the crystal as a whole is antiferromagnetic, and no other was tried.", "r²SCAN can give a metal moments that the real one lacks, so the layer's may be false, and so may the bands that it has with them.", "The shortest contact between the crystal's layers is Se–Se.", "The layer was relaxed with about 14 Å of vacuum between its images, keeping its symmetry, and wasn't tested for distortions or unstable vibrations. Its cell is converged to about 0.3% by its stress, with any steps made between relaxations in fixed cells.", "The space group and the ground state are the bulk crystal's, as are the sizes of the errors in the later notes, though their warnings about the method hold for the layer too.", "The remaining notes are on the crystal's structure and ground state.", "r²SCAN+rVV10 can give a metal moments that are too large, or that the real one lacks, and can choose the wrong order.", "r²SCAN puts the magnetic metals Cr, Fe and Co too low in energy beside many of their compounds, so this crystal's energy above the hull may be too high."], "caution": "Some of these results are doubtful; see the notes after them.", "values": {"exfoliation_energy_meV_per_Å2": 21.8, "exfoliation_energy_meV_per_atom": 66, "layer_band_gap_eV": 0.0, "layer_states_at_fermi_level_per_eV_per_atom": 0.18, "layer_band_overlap_eV": 0.12, "layer_work_function_eV": 4.74, "layer_magnetic_order": "ferrimagnetic", "layer_net_moment_μB_per_formula_unit": 1.97, "layer_thickness_between_outermost_nuclei_Å": 4.11, "layer_strain_when_freed_percent": {"least": -0.2, "greatest": 0.2}, "layer_spacing_in_the_crystal_Å": 6.67, "shortest_contact_between_layers_Å": 3.67}, "structure": {"free_layer": {"layer_group_in_its_standard_setting": "p2_1/b11", "cell": {"a": 6.153, "b": 7.912, "gamma": 90.0}, "columns": ["element", "x", "y", "height_Å", "moment_within_its_sphere_μB"], "atoms": [["Fe", 0.1379, 0.4888, -0.818, 2.54], ["Fe", 0.3621, 0.9888, -0.818, 2.54], ["Fe", 0.6379, 0.0112, 0.818, 2.54], ["Fe", 0.8621, 0.5112, 0.818, 2.54], ["Nb", 0.5326, 0.6832, -0.2, -0.41], ["Nb", 0.9674, 0.1832, -0.2, -0.41], ["Nb", 0.0326, 0.8168, 0.2, -0.41], ["Nb", 0.4674, 0.3168, 0.2, -0.41], ["Se", 0.2363, 0.7411, -2.056, 0.02], ["Se", 0.2637, 0.2411, -2.056, 0.02], ["Se", 0.7491, 0.4495, -1.492, 0.01], ["Se", 0.7509, 0.9495, -1.492, 0.01], ["Se", 0.2491, 0.0505, 1.492, 0.01], ["Se", 0.2509, 0.5505, 1.492, 0.01], ["Se", 0.7363, 0.7589, 2.056, 0.02], ["Se", 0.7637, 0.2589, 2.056, 0.02]], "relaxed_in": "r²SCAN+rVV10"}, "bulk_crystal": {"cell": {"a": 7.555, "b": 6.139, "c": 7.927, "beta": 118.05}, "sites": [["Fe", "4e", 0.1239, 0.1375, 0.0667], ["Nb", "4e", 0.0298, 0.533, 0.8295], ["Se", "4e", 0.2226, 0.7511, 0.6498], ["Se", "4e", 0.3089, 0.2368, 0.8975]], "relaxed_in": "r²SCAN+rVV10", "starting_structure": "a calculated one from the Alexandria database"}}, "ground_state": {"method": "r²SCAN+rVV10", "program": "dft", "energy_above_hull_meV_per_atom": 152, "magnetic_order": "antiferromagnetic", "kind_of_order_is_decided_in_this_method": false}, "notes_on_the_results": {"notes": ["The layer's bands overlap only slightly, and the method makes gaps too narrow, so the real layer may have one.", "The remaining notes are on the crystal's structure and ground state.", "The magnetic order is undecided, since the lowest states are too close to rank with confidence.", "The ground state's bands, in r²SCAN+rVV10, touch or overlap only slightly, and that functional can close a real gap."]}, "run_times": {"this_property": ["r²SCAN+rVV10 single point, 11 runs (spin-polarised): from 27 s (16 atoms, 63 k-points, cell with vacuum) to 6.5 min (32 atoms, 315 k-points) on 16 vCPUs, summing to 30 min.", "r²SCAN+rVV10 relaxation in a fixed cell, 4 runs (16 atoms, 63 k-points, spin-polarised, cell with vacuum): from 29 s (4 steps) to 38 s (6 steps) on 16 vCPUs (AMD EPYC), summing to 2.1 min.", "r²SCAN+rVV10 single point with band energies, 3 runs (16 atoms, 63 k-points, spin-polarised, cell with vacuum): from 43 s (bands at 72 k-points) to 2.0 min (bands at 105 k-points) on 16 vCPUs, summing to 3.5 min.", "Together these used 9.4 vCPU-hours."]}}